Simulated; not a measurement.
{"material": "amorphous Si₅₀Mg₂₇Al₂₃ oxide", "nominal_atomic_percent": {"Al": 8.8, "Mg": 10.33, "O": 61.76, "Si": 19.12}, "how_its_cells_were_made": "The learned potential PET-MAD-S 1.6 cooled 6 melts of about 99 atoms (starting temperature 3800 to 4200 K) at 83 to 92 K/ps, with its pressure corrected to DFT's, to 45% of their starting temperature, and then to 300 K in a few ps. VASP, in r²SCAN+rVV10 without spin, then relaxed each glass's atoms and volume at 0 K. Springs kept the hot anions from pairing. So fast a quench leaves more disorder than a real glass has, and the composition may really crystallise or unmix.", "cell": "Number 2 of 6. One cell's values scatter about the glass's.", "atoms_in_the_cell": {"Al": 10, "Mg": 10, "O": 63, "Si": 19}, "structure": {"method": "A learned potential's quench, last relaxed in r²SCAN+rVV10 by our DFT code.", "cubic_cell_side_angstrom": 10.94, "positions_angstrom": {"Al": [[4.83, 3.16, 6.71], [8.25, 3.16, 6.68], [1.24, 7.06, 5.49], [5.48, 7.08, 9.15], [7.86, 10.51, 8.77], [1.6, 3.43, 0.04], [3.23, 10.54, 2.26], [8.37, 3.13, 3.41], [9.1, 7.17, 5.51], [5.2, 4.1, 4.01]], "Mg": [[2.07, 5.51, 2.5], [3.83, 9.66, 10.27], [9.88, 2.46, 0.85], [2.78, 3.08, 4.61], [3.74, 6.37, 4.68], [0.5, 10.41, 0.37], [8.88, 8.1, 10.73], [1.24, 10.51, 4.52], [1.28, 8.14, 2.48], [10.36, 4.58, 4.69]], "O": [[6.61, 4.89, 0.36], [2.96, 2.49, 10.58], [3.62, 4.65, 3.51], [8.13, 2.96, 1.39], [8.67, 1.46, 6.69], [0.72, 4.44, 7.55], [0.34, 8.53, 8.12], [0.03, 10.85, 6.35], [2.19, 5.03, 0.46], [6.92, 1.01, 9.0], [5.49, 2.66, 0.64], [10.72, 8.63, 10.64], [1.04, 3.95, 3.78], [9.48, 8.68, 6.21], [5.82, 10.45, 3.96], [4.8, 0.05, 7.66], [1.67, 10.01, 1.83], [5.45, 5.48, 5.16], [8.93, 7.52, 3.63], [10.61, 6.3, 5.48], [8.74, 3.67, 5.11], [5.85, 7.13, 1.64], [1.55, 1.49, 3.93], [2.0, 6.93, 3.97], [9.16, 3.84, 8.04], [7.93, 9.83, 10.44], [6.48, 4.0, 2.85], [4.66, 8.03, 3.66], [4.75, 8.66, 8.76], [3.76, 1.14, 1.78], [7.25, 0.16, 1.78], [6.98, 9.44, 7.69], [6.57, 3.92, 6.79], [9.75, 0.54, 0.57], [9.02, 9.22, 1.67], [2.86, 4.96, 8.9], [4.84, 2.52, 8.29], [5.65, 6.23, 7.68], [3.12, 3.75, 6.57], [2.42, 6.21, 6.49], [4.62, 0.6, 10.21], [4.84, 8.99, 6.02], [8.36, 10.18, 3.99], [4.33, 6.52, 10.33], [1.23, 8.79, 5.8], [7.35, 1.73, 3.88], [0.07, 1.96, 7.89], [4.35, 9.38, 1.34], [0.89, 2.66, 1.46], [9.55, 10.71, 8.45], [1.92, 9.8, 9.92], [6.98, 7.21, 10.14], [3.04, 7.18, 1.7], [9.2, 4.9, 3.03], [1.81, 7.14, 9.79], [3.27, 10.17, 4.04], [0.07, 3.45, 10.03], [0.03, 6.65, 2.06], [9.97, 2.28, 3.08], [4.77, 2.71, 5.01], [10.88, 9.32, 3.58], [7.8, 6.28, 6.12], [8.43, 6.64, 1.16]], "Si": [[0.99, 8.51, 9.59], [5.39, 9.49, 7.48], [2.28, 4.87, 7.4], [9.46, 6.34, 2.44], [9.34, 9.14, 3.28], [4.68, 9.47, 4.48], [0.62, 2.51, 3.08], [8.45, 10.56, 0.85], [6.44, 5.56, 6.46], [9.99, 0.84, 7.33], [2.83, 5.96, 10.2], [10.9, 9.22, 6.71], [5.35, 1.11, 8.78], [6.87, 6.43, 0.62], [10.67, 3.47, 8.42], [7.19, 0.24, 3.44], [4.17, 1.78, 0.38], [4.44, 7.87, 1.98], [6.65, 3.56, 1.28]]}}, "density": {"method": "The volume that VASP's r²SCAN+rVV10 gave after the learned potential's quench.", "known_error": "It was 4% from the measured density (root mean square) in 45 oxide glasses and dense films.", "g_per_cm3": 2.61}, "thermal_conductivity": {"method": "Calculated by the harmonic theory of Allen and Feldman, in r²SCAN+rVV10 without spin, by our plane-wave PAW DFT code. That relaxed the cell's atoms again at its volume, to 0.003 eV/Å, and found its force constants by perturbation theory, at 500 eV and Γ. They were interpolated to 4×4×4 wavevectors, with the long-ranged forces of the Born charges. A mode's diffusivity sums its couplings to the others by the heat flux, and we gave that sum's delta function a Gaussian's standard deviation of 1.4 meV, which is four spacings of the lower half of the modes. The modes have Bose–Einstein statistics, and the structure is frozen at every temperature. Anharmonicity, the long free paths of sound waves, any electrons' heat and a film's interfaces are left out.", "known_error": "It usually reads low, and it failed its check on films. For about 55 bulk oxide glasses at room temperature, it gave a median 0.8 of the measured value, and 0.65 to 1.1 for eight in ten. About a quarter of those were measured as diffusivities, which we multiplied by our own heat capacities. For 19 oxide and nitride films the median was 0.8 too, but that range was 0.5 to 1.6, and it predicted the changes between one laboratory's films no better than assuming none. In–Zn and In–Ga–Zn oxides read 0.45 to 0.75, and no oxide of Hf or Zr could be checked. Other temperatures are nearly unchecked, and the cold values can be much lower still, as Si₃N₄'s was at 100 K.", "at_300_k_w_per_m_k": 1.03, "along_x_y_and_z_at_300_k_w_per_m_k": [1.06, 0.995, 1.03], "by_temperature_w_per_m_k": {"100 K": 0.475, "150 K": 0.691, "200 K": 0.842, "250 K": 0.95, "300 K": 1.03, "400 K": 1.13, "500 K": 1.19, "600 K": 1.23}}, "dielectric_response": {"method": "Perturbation theory in r²SCAN+rVV10 by our DFT code, on a shifted 2×2×2 mesh, with the ions' part from the harmonic modes at Γ. One soft mode can dominate that part in a cell.", "known_error": "These weren't themselves checked against measurements. In 356 oxide cells both constants were a median 2% above those of a method in VASP, whose static constant erred by about 25% against measured oxides. That one was 1.6 to 1.8 times too high for five of nine films with much La or Zr, and only 0.4 to 0.6 of the four highest measured constants, those of Nb₂O₅, SrTa₂O₆, LaLuO₃ and a bismuth borate.", "electronic_dielectric_constant": 2.43, "static_dielectric_constant": 5.71, "mean_born_charges_e": {"Al": 2.65, "Mg": 2.01, "O": -1.68, "Si": 3.13}}, "run_times": ["r²SCAN+rVV10 relaxation, perturbation theory with a field and Allen–Feldman sums in our DFT code (102 atoms): 418 s on 16 vCPUs (AMD EPYC)."]}